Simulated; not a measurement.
{"formula": "C24H26N4O14", "space_group": "P-1", "property": "spin–orbit splittings at the band edges", "method": {"name": "r²SCAN with spin–orbit coupling", "program": "dft", "known_error": "In our tests on 11 semiconductors with no atom heavier than tellurium, r²SCAN's split-off energies were typically 5% under the measured ones (in Carrier and Wei, arXiv:cond-mat/0403409), while its gaps are usually too narrow, and its spin splittings have had only one test against measurement (Sakano et al., arXiv:1205.3005)."}, "notes": ["The bands, and so the gap, were made self-consistent with spin–orbit coupling, with no atom moved.", "The crystal has an inversion, which with time reversal keeps every level twofold, so no band's spins are split.", "Coordinates of k are in the reciprocal axes of the conventional cell.", "The remaining notes are on the crystal's structure and ground state.", "In a crystal of molecules, the gap in r²SCAN+rVV10 was typically 35 to 45% narrower than by G₀W₀ in our tests."], "values": {"r²SCAN_gap_without_the_coupling_eV": 2.8, "r²SCAN_gap_with_the_coupling_eV": 2.8, "valence_top_at": "zone-boundary point k = (0.5, 0.5, 0)", "conduction_bottom_at": "near k = (0.54, 0.04, 0.38)", "valence_spin_splitting_meV": 0, "valence_spin_splitting_coefficient_α_eV_Å": 0, "conduction_spin_splitting_meV": 0, "conduction_spin_splitting_coefficient_α_eV_Å": 0}, "structure": {"cell": {"a": 7.717, "b": 8.16, "c": 10.713, "alpha": 92.61, "beta": 70.8, "gamma": 83.03}, "sites": [["C", "2i", 0.0602, 0.174, 0.1153], ["C", "2i", 0.04, 0.1207, 0.7921], ["C", "2i", 0.0651, 0.1435, 0.4618], ["C", "2i", 0.1261, 0.8643, 0.4916], ["C", "2i", 0.145, 0.9026, 0.1716], ["C", "2i", 0.125, 0.8506, 0.8499], ["C", "2i", 0.1403, 0.2993, 0.4195], ["C", "2i", 0.1944, 0.0526, 0.1276], ["C", "2i", 0.1794, -0.0013, 0.7988], ["C", "2i", 0.2672, 0.7158, 0.4763], ["C", "2i", 0.2618, 0.7213, 0.8742], ["C", "2i", 0.3813, 0.0213, 0.7518], ["H", "2i", 0.0752, 0.358, 0.3534], ["H", "2i", 0.0978, 0.2907, 0.0786], ["H", "2i", 0.2354, 0.6503, 0.5661], ["H", "2i", 0.247, 0.8043, 0.1798], ["H", "2i", 0.2897, 0.276, 0.369], ["H", "2i", 0.1106, 0.3886, 0.5058], ["H", "2i", 0.2828, 0.5111, 0.9491], ["H", "2i", 0.3371, 0.0732, 0.1031], ["H", "2i", 0.2679, 0.6282, 0.3955], ["H", "2i", 0.4049, 0.7508, 0.4539], ["H", "2i", 0.4197, 0.2645, 0.9205], ["H", "2i", 0.3938, 0.0224, 0.4029], ["H", "2i", 0.4544, 0.3557, 0.0421], ["O", "2i", 0.043, 0.6096, 0.2464], ["O", "2i", 0.1857, 0.5978, 0.9331], ["O", "2i", 0.2494, 0.297, 0.6954], ["O", "2i", 0.4176, 0.3728, 0.9643], ["O", "2i", 0.4267, 0.7346, 0.8457], ["O", "2i", 0.453, 0.0893, 0.8221], ["O", "2i", 0.4657, 0.9591, 0.6302], ["N", "2i", 0.0855, 0.2807, 0.744], ["N", "2i", 0.1852, 0.008, 0.4555]], "relaxed_in": "r²SCAN+rVV10", "starting_structure": "a measured one from the Crystallography Open Database"}, "ground_state": {"method": "r²SCAN+rVV10", "program": "dft", "energy_above_hull_meV_per_atom": 277, "magnetic_order": "none"}, "notes_on_the_results": {"notes": ["Without the coupling, neither edge is a threefold level that lies clear of the other bands, so no split-off energy is given.", "The remaining notes are on the crystal's structure and ground state.", "Its volume ends 9% smaller than in the measured structure from which it began. The calculation leaves out thermal and zero-point expansion."]}, "run_times": {"this_property": ["r²SCAN single point, 2 runs (68 atoms): 11 s (18 k-points) and 32 s (72 k-points) on 16 vCPUs (Intel Xeon).", "r²SCAN single point with band energies, 3 runs (68 atoms, 18 k-points): from 15 s (bands at 15 k-points) to 57 s (bands at 78 k-points) on 16 vCPUs (Intel Xeon), summing to 1.9 min.", "r²SCAN+SOC single point with band energies (68 atoms, 18 k-points, with a search for the band edges over many further k-points): 30 s on 16 vCPUs (Intel Xeon).", "Together these used 50 vCPU-minutes."]}}